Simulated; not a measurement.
{"formula": "CaNbWO6", "space_group": "Pc", "property": "altermagnetism and spin splitting", "method": {"name": "r²SCAN+U (U = 3 eV on W)", "program": "dft", "known_error": "Its classing of a given order agreed with a second analysis for all 137 antiferromagnets in our tests, and r²SCAN overstated the largest splitting by 40% in the one metal that we set against photoemission (Yang et al., arXiv:2405.12575)."}, "notes": ["The remaining notes are on the crystal's structure and ground state.", "The gap in r²SCAN+U may be too narrow, but a U on Mo or W can also open a gap in a crystal that is really a metal.", "The magnetic orders were compared without spin–orbit coupling, which is strong on W, and can change which is lowest.", "r²SCAN+U can choose the wrong magnetic order, or give one to a crystal that really has none.", "A U can give moments to a compound with one d electron that really has none, as it does the metal SrVO₃, and VO₂, whose ions really pair.", "With a U, an order of the d orbitals can distort a crystal far more than it really does."], "caution": "Some of these results are doubtful; see the notes after them.", "values": {"is_altermagnet": true, "largest_spin_moment_within_a_sphere_μB": 0.39, "wave_type": "d", "mean_splitting_in_the_top_1_eV_of_filled_states_eV": 0.071, "mean_splitting_in_the_bottom_1_eV_of_empty_states_eV": 0.044, "is_clearly_below_other_sorts_of_order": false, "best_other_order_less_best_altermagnet_meV_per_magnetic_atom": -3.3}, "structure": {"cell": {"a": 4.866, "b": 4.89, "c": 10.587, "beta": 115.78}, "sites": [["Ca", "2a", 0, 0.248, 0], ["Nb", "2a", 0.3112, 0.2343, 0.3287], ["W", "2a", 0.6708, 0.2702, 0.6697], ["O", "2a", 0.0215, 0.4701, 0.812], ["O", "2a", 0.3228, 0.0798, 0.4997], ["O", "2a", 0.4066, 0.4467, 0.1923], ["O", "2a", 0.5977, 0.0579, 0.8026], ["O", "2a", 0.691, 0.4154, 0.5085], ["O", "2a", 0.9877, 0.0305, 0.1923]], "relaxed_in": "r²SCAN+U (U = 3 eV on W)", "starting_structure": "a calculated one from the Alexandria database"}, "ground_state": {"method": "r²SCAN+U", "program": "dft", "energy_above_hull_meV_per_atom": 100, "magnetic_order": "antiferromagnetic"}, "notes_on_the_results": {"notes": ["These values belong to the calculated collinear order, which may well not be the real one, and another order would have others. With no atom moved, an order that alternates from cell to cell lies 3.3 meV per W lower than the order that the search found.", "In the calculated order, spins are parallel out to 4.89 Å, and opposed in all of the W–W pairs at 5.75 Å and in all at 5.86 Å. The real crystal's pattern can be another.", "It is an altermagnet, of d-wave type. No translation or inversion takes one spin's atoms to the other's, but a glide reflection does. So the two spins' bands are split, with a sign that changes across two surfaces through Γ. Of the orders that were searched, the best that isn't an altermagnet lies within 0.5 meV per W of it, which is too close to rank. That compares the best order of each sort on the structure and k-points of the search's rougher runs, and so leaves out what each gains by relaxing. An order that alternates from cell to cell is no altermagnet. For each of the 7 distinct ways to double the cell, the one that is most like this order was also run, with no atom moved from this order's own relaxed structure. The lowest of those, which alternates across the (010) planes, lies 3.3 meV per W lower. The energy that is given for the best other order counts the lowest of the doubled cells too.", "The splittings leave out spin–orbit coupling, and are between each band and the same band of the other spin at its k-point. A mean splitting is over a mesh of 1,009 k-points that is skewed to keep off the planes where symmetry allows no splitting. The largest splitting found in the top 1 eV of the filled states is 0.19 eV, between −0.40 and −0.21 eV from the valence top, at a point near k = (0.28, 0.27, −0.14). Bands are paired in order of energy, which understates a splitting where they cross. Here k is in the reciprocal axes of the conventional cell. Spin–orbit coupling can quench or turn the moments of W, so the real order is unsure.", "Its class and wave type belong to the distorted crystal, and can be others in space group P4_2nm, with which the relaxation began.", "The remaining notes are on the crystal's structure and ground state.", "The crystal's relaxation began in space group P4_2nm with 18 atoms in the primitive cell, and didn't keep that symmetry.", "Against the structure on which the magnetic orders were first compared, the lowest one's relaxation strains the crystal by up to 1.6% and shifts atoms by up to 0.12 Å."]}, "run_times": {"this_property": ["r²SCAN+U single point with band energies (18 atoms, 160 k-points, bands at 504 k-points, spin-polarised): 2.2 min on 16 vCPUs (AMD EPYC).", "r²SCAN+U single point, 8 runs (spin-polarised): from 20 s to 51 s (both of those: 36 atoms, 48 k-points) on 16 vCPUs (AMD EPYC), summing to 5.0 min.", "Together these used 1.9 vCPU-hours."]}}